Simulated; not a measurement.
{"formula": "RaPoO3", "space_group": "P2_1/m", "property": "refractive index and optical absorption", "method": {"name": "r²SCAN+rVV10 by independent particles, moved to HSE06's gap, without excitons, local fields, phonons or spin–orbit coupling", "program": "dft", "known_error": "In our tests on 54 crystals with direct gaps over 1.2 eV, it missed the refractive index measured below the gap by 3% on average, while Abbe numbers were about a quarter too high, and absorption near the edge was often only half the measured."}, "notes": ["If p, d or f levels of Po form a band edge, spin–orbit coupling mixes them, which can brighten a weak or forbidden transition, though not one that parity forbids, and can shrink the spread between polarisations.", "The onsets share the error of HSE06's gap. In our tests on 150 semiconductors to which it gave 1 to 4 eV, HSE06 missed the measured gap by 0.3 eV on average, and was up to about 1 eV too narrow in ionic ones.", "Coordinates of k are in the reciprocal axes of the conventional cell.", "The remaining notes are on the crystal's structure and ground state.", "Nearly all the compounds of Po and Ra from which the hull is built are copies of like elements' compounds, so a missing competing phase is likelier than usual.", "With spin–orbit coupling a gap in r²SCAN+rVV10 is usually too narrow, so it needn't be nearer the real one than the gap without."], "caution": "Some of these results are doubtful; see the notes after them.", "structure": {"cell": {"a": 4.459, "b": 6.333, "c": 7.354, "beta": 106.06}, "sites": [["Ra", "2e", 0.1701, 0.25, 0.3306], ["Po", "2e", 0.4253, 0.25, 0.8678], ["O", "2e", 0.8987, 0.25, 0.9006], ["O", "4f", 0.3301, 0.0158, 0.6816]], "relaxed_in": "r²SCAN+rVV10", "starting_structure": "a guess, made by putting other elements into another crystal's structure, with its cell estimated from like compounds, by learned potentials and a fit to DFT's volumes"}, "values": {"refractive_index_at_long_wavelengths": 2.1, "electronic_permittivity": 4.4, "refractive_index_at_589_nm": 2.18, "refractive_index_at_589_nm_by_polarisation": {"nearly perpendicular to the ab plane": 2.03, "along b": 2.13, "at 8° from a": 2.37}, "birefringence_at_long_wavelengths": 0.265, "birefringence_at_589_nm": 0.341, "abbe_number": 15, "onset_of_direct_absorption_at_1_per_μm_eV": 2.95, "onset_above_band_gap_eV": 0.07, "onset_of_direct_absorption_at_10_per_μm_eV": 4.14, "direct_absorption_at_589_nm_per_μm": 0, "efficiency_of_an_ideal_solar_cell_0.5_μm_thick_by_direct_absorption_percent": 4.7}, "ground_state": {"method": "r²SCAN+rVV10", "program": "dft", "energy_above_hull_meV_per_atom": 64, "magnetic_order": "none"}, "notes_on_the_results": {"notes": ["Every transition is moved up by 0.59 eV, which makes the least direct gap 2.91 eV, as in HSE06. The band gap in HSE06 is 2.88 eV, and without phonons nothing is absorbed between the two.", "The transition across r²SCAN+rVV10's least direct gap, at the zone-boundary point k = (0.5, 0, 0), is weak: its Kane energy 2|p|²/m is 0.34 eV, as a mean over polarisations. The first transition at that point whose mean Kane energy is 1 eV or more lies 1.34 eV higher.", "Some polarisation reaches 1 per μm at 2.91 eV, and at 4.10 eV all of them do, a spread of 1.18 eV. The first polarisation lies along b and the last at 3° from c, 90° apart.", "Up to 10 eV, the mean ε₂, smoothed by 0.1 eV, has peaks of 3.9 at 4.4 eV, 4.4 at 5.0 eV and 4.6 at 6.6 eV.", "Sunlight (AM1.5G) offers 2.5 mA/cm² above the band gap of 2.88 eV, of which a film 500 nm thick on a mirror, with no reflection at its front, absorbs 2.0. With only the radiative loss of a perfect absorber with that gap, a film's efficiency would be 4.7%.", "Spin–orbit coupling, which is left out, narrows the least direct gap by 0.15 eV, and may move the onsets by as much.", "The remaining notes are on the crystal's structure and ground state.", "The crystal's strongest bonds, judged by their lengths, formed layers before its relaxation, and now form a three-dimensional network.", "The crystal lies 64 meV per atom above another structure of this formula, one built by analogy with a form of BaPbO₃, in space group I4/mcm.", "Spin–orbit coupling narrows the gap in r²SCAN+rVV10 little, if at all. In our tests on such compounds of Pb, Bi or Po, that gap was typically 20 to 30% narrower than HSE06's, which may itself be too wide."]}, "run_times": {"this_property": ["HSE06 single point with band energies (10 atoms, 54 k-points, bands at 6 k-points): 27 s on 16 vCPUs (Intel Xeon).", "r²SCAN+rVV10 single point with independent-particle optics, 2 runs (10 atoms, 84 k-points): 51 s (1 k-point for the optics, 27 empty bands) and 12 min (49 empty bands, k·p interpolation between the k-points) on 4 vCPUs (Intel Xeon).", "Together these used 58 vCPU-minutes."]}}